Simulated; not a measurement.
{"formula": "CaMn2O4", "space_group": "Fddd", "property": "band gap", "method": {"name": "HSE06, without phonons or spin–orbit coupling", "program": "dft", "known_error": "In our tests on 44 magnetic insulators of 3d metals, HSE06 missed the measured gap, mostly an edge of absorption, by 0.7 eV on average, and was usually too wide."}, "notes": ["Excitations within a partly filled d shell can absorb light far below this gap.", "Coordinates of k are in the reciprocal axes of the conventional cell.", "The remaining notes are on the crystal's structure and ground state.", "r²SCAN+U can choose the wrong magnetic order, or give one to a crystal that really has none.", "With a U, an order of the d orbitals can distort a crystal far more than it really does."], "caution": "The crystal's structure or ground state is in some doubt; see the notes after the results.", "structure": {"origin_choice": 2, "cell": {"a": 6.876, "b": 9.093, "c": 10.58}, "sites": [["Ca", "8a", 0.125, 0.125, 0.125], ["Mn", "16d", 0.5, 0.5, 0.5], ["O", "32h", 0.0234, 0.2909, 0.981]], "relaxed_in": "r²SCAN+U (U = 1.7 eV on Mn)", "starting_structure": "a calculated one from the Materials Project"}, "values": {"band_gap_eV": 3.58, "gap_type": "direct", "valence_top_at": "zone-boundary point k = (0, 1, 0)", "conduction_bottom_at": "zone-boundary point k = (0, 1, 0)", "least_direct_gap_eV": 3.58, "sizes_of_the_largest_moments_within_atomic_spheres_μB": {"Mn": 3.3}}, "measured": ["Measured on CaMn2O4 (orthorhombic, Pbcm): ordered moment 3.6 μB (for Mn, 4.2 K)."], "ground_state": {"method": "r²SCAN+U", "program": "dft", "energy_above_hull_meV_per_atom": 50, "band_gap_eV": 2.14, "magnetic_order": "antiferromagnetic"}, "notes_on_the_results": {"notes": ["The remaining notes are on the crystal's structure and ground state.", "The crystal's relaxation moved far from the starting structure.", "The crystal's relaxation began in space group I4_1/amd with 14 atoms in the primitive cell, and didn't keep that symmetry.", "The crystal lies 50 meV per atom above another structure of this formula, a measured one (COD 9012372) in space group Pbcm."]}, "run_times": {"this_property": ["HSE06 single point with band energies (14 atoms, 45 k-points, bands at 4 k-points, spin-polarised): 46 s on 16 vCPUs (AMD EPYC)."]}}